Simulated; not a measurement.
{"title": "Surface group's replacement, on hydroxylated anatase TiO₂(001), with 4.7 terminal OH per nm²: N₂H₄ replaces a surface OH with NHNH₂, releasing H₂O", "sort": "surface group's replacement", "process": "Steps of this sort occur in a surface's treatment before or during atomic layer deposition. These molecules and this surface are one of many combinations that were calculated for comparison, and need not be a working process.", "equation": "OH* + N₂H₄ → NHNH₂* + H₂O", "notation": "A star marks what is bound to the surface.", "surface": "hydroxylated anatase TiO₂(001), with 4.7 terminal OH per nm²", "molecules": ["N₂H₄, hydrazine", "H₂O, water"], "series": [{"series": "on several surfaces: N₂H₄ replaces a surface OH with NHNH₂, releasing H₂O", "what_changes": "the surface", "here": "hydroxylated anatase TiO₂(001), with 4.7 terminal OH per nm²"}, {"series": "on hydroxylated anatase TiO₂(001), with 4.7 terminal OH per nm²: HY replaces a surface OH with Y, releasing H₂O", "what_changes": "the molecule HY", "here": "N₂H₄"}], "method": {"slab": "The slab was cut from the bulk crystal, with 4 trilayers, of which the lowest 2 are held. Split water has opened every third row of its Ti–O–Ti bridges, at places that were sought with the learned potential PET-MAD and ranked in r²SCAN+rVV10. Its back has the same ending, which is held too. The cell has r²SCAN+rVV10's own lattice constants. The spacing of the opened rows is this cell's, and the slab leaves out the real clean face's reconstruction. One OH in six gives no hydrogen bond. For this record DFT relaxed all but the 63 held atoms of the slab's 126 (Ti₃₆H₁₂O₇₈), in a periodic cell of 11.33 by 11.33 Å at 90° (1.28 nm²) that is 27.5 Å high.", "dft": "Plane-wave PAW DFT in our DFT code, with a cutoff of 540 eV (around which the plane waves fade out), a 2×2 mesh of k-points shifted from Γ by 0.5 and 0.5 of a step, Gaussian smearing of 0.01 eV and a dipole correction. Each gas is one molecule in a box, at the same cutoff. Structures were converged on r²SCAN+rVV10's own forces, to 0.03 eV/Å unless a doubt says otherwise, by our optimiser, in which a learned potential only chooses the next point. Each energy is then a single point with a search for lower electronic states, magnetic ones included. The values in HSE06-D3(BJ), rev-vdW-DF2, RPBE and ωB97M-V are such single points on r²SCAN+rVV10's structures, and not those methods' own minima or saddles. RPBE has no dispersion term, so can put a state that dispersion binds, as it does a large adsorbed molecule, far too high.", "search": "Paths were searched with the potential PET-MAD (PET-MAD-S 1.6, learned from r²SCAN without spin), with D3(BJ) added. From 4 choices of reacting atoms it relaxed 275 poses with the bonds half made, tried to climb from 33 of them to saddles, and drove the bonds from 20 other starts, and found 36 paths, repeats included. The choices were of these sorts: in place of an OH bonded to one Ti, with the molecule's hydrogen going straight to the OH; in place of an OH bonded to one Ti, with the molecule's proton passed on by an OH bonded to one Ti. A second learned potential made 168 further searches for saddles and relaxed 200 poses of the adsorbed gas. The path that is given began as the second potential's proposal. 8 of the lowest paths were then tried in DFT. The record gives one that runs downhill from the gas if there is one, and otherwise the lowest, preferring those without side reactions. Each saddle has a negative curvature in DFT, and was followed down on both sides. A lower path, or another reaction altogether, may exist. Any barrier between the gas and the path's start wasn't searched for in DFT.", "zero_point_terms": "They are harmonic, from the vibrations of 13 atoms at and around the reacting bonds, with all the others held. Each is for r²SCAN+rVV10's own states, and needn't suit a method whose value is between others.", "warnings": "The optimiser's points go through the program's interface for dynamics, which can warn of a trajectory's energy whenever the search jumps to an unrelated structure. A real change of electronic state at a given structure shows against its single point, and is then listed as a doubt."}, "known_errors": ["This sort of step hasn't been checked against measurements. Where 17 of our saddles' energies from the gas were set against experiments, mostly for small molecules on silicon and metals, r²SCAN+rVV10 was off by 0.38 eV on average (70% of their mean size), and too low in 16. On the same structures the error was 0.30 eV (55%) in rev-vdW-DF2, 0.28 eV (51%) in RPBE.", "In 97 random steps of this kind, searched with one potential, a second search with twice the tries found a path more than 0.1 eV lower, or one with no barrier, in 16, where barriers averaged 0.9 eV. Three slower ones hadn't ended, and neither search can find a mechanism that wasn't among its routes.", "On our structures, mostly of non-metals, VASP's single points repeated 133 of r²SCAN+rVV10's barriers to 0.008 eV on average (1% of their mean size), and 159 reaction energies to 0.012 eV (1%). A finer k-mesh moved such values by under 0.01 eV on average (under 1%), and by 0.17 eV at most.", "Energies are electronic ones, extrapolated to no smearing, with no zero-point, thermal or entropy terms and no spin–orbit coupling. They hold for this slab and coverage, and the slab's size wasn't varied for this case."], "doubts": ["Some of these results are doubtful; see the notes after them."], "reacting_bonds": {"site_and_mechanism": "in place of an OH bonded to one Ti, with the molecule's hydrogen going straight to the OH", "bonds_to_form": ["H129–O123", "Ti106–N127"], "bonds_to_break": ["N127–H129"], "bonds_free_to_break_or_stay": ["Ti106–O123"]}, "outcome": "One saddle was found on the path. The path's largest rise is from the path's start to the products apart.", "values": [{"quantity": "barrier", "definition": "The energy of the saddle less that of the path's start.", "eV": {"r²SCAN+rVV10": 0.77, "HSE06-D3(BJ)": 0.73, "rev-vdW-DF2": 0.74, "RPBE": 0.73, "ωB97M-V": 0.84}, "agreement": "The slab's 4 methods with dispersion span 0.11 eV, or 14% of r²SCAN+rVV10's value.", "zero_point_term_to_add_eV": {"r²SCAN+rVV10": -0.13}}, {"quantity": "saddle's energy from the gas", "definition": "The energy of the saddle less that of the reactants apart. It's negative where the saddle lies below the gas's level.", "eV": {"r²SCAN+rVV10": -0.35, "HSE06-D3(BJ)": -0.09, "rev-vdW-DF2": -0.13, "RPBE": 0.96, "ωB97M-V": -0.18}, "agreement": "The slab's 4 methods with dispersion agree on the sign, and span 0.26 eV, or 74% of r²SCAN+rVV10's value. RPBE, without dispersion, has the opposite sign to r²SCAN+rVV10.", "zero_point_term_to_add_eV": {"r²SCAN+rVV10": 0.0}}, {"quantity": "reverse barrier", "definition": "The energy of the saddle less that of the path's end.", "eV": {"r²SCAN+rVV10": 0.06, "HSE06-D3(BJ)": 0.08, "rev-vdW-DF2": 0.03, "RPBE": 0.01, "ωB97M-V": 0.16}, "agreement": "The slab's 4 methods with dispersion span 0.13 eV.", "zero_point_term_to_add_eV": {"r²SCAN+rVV10": -0.1}}, {"quantity": "largest rise", "definition": "Each method's own largest rise from one state to a later one, between the reactants and the products, among the states that it calculated. In r²SCAN+rVV10 it's from the path's start to the products apart.", "eV": {"r²SCAN+rVV10": 1.44, "HSE06-D3(BJ)": 1.16, "rev-vdW-DF2": 1.22, "RPBE": 0.96, "ωB97M-V": 1.35}, "agreement": "The slab's 4 methods with dispersion span 0.28 eV, or 19% of r²SCAN+rVV10's value.", "zero_point_term_to_add_eV": {"r²SCAN+rVV10": -0.17}}, {"quantity": "adsorption energy", "definition": "The energy of the path's start less that of the reactants apart. It's negative where the gas binds, before it reacts. Only places near the reacting sites were searched.", "eV": {"r²SCAN+rVV10": -1.12, "HSE06-D3(BJ)": -0.82, "rev-vdW-DF2": -0.87, "RPBE": 0.23, "ωB97M-V": -1.02}, "agreement": "The slab's 4 methods with dispersion agree on the sign, and span 0.30 eV, or 27% of r²SCAN+rVV10's value. RPBE, without dispersion, has the opposite sign to r²SCAN+rVV10.", "zero_point_term_to_add_eV": {"r²SCAN+rVV10": 0.13}}, {"quantity": "reaction energy", "definition": "The energy of the products apart less that of the reactants apart. It's negative where the step releases energy. The surface after was relaxed from this path's end, and may not be in its lowest form.", "eV": {"r²SCAN+rVV10": 0.32, "HSE06-D3(BJ)": 0.34, "rev-vdW-DF2": 0.35, "RPBE": 0.68, "ωB97M-V": 0.33}, "agreement": "The slab's 4 methods with dispersion agree on the sign, and span 0.03 eV, or 9% of r²SCAN+rVV10's value. RPBE, without dispersion, has the same sign as r²SCAN+rVV10.", "zero_point_term_to_add_eV": {"r²SCAN+rVV10": -0.04}}, {"quantity": "reaction energy to the lowest product found", "definition": "The same equation's energy, to the lowest product of a separate search over sites and conformers, which a learned potential proposed and DFT relaxed. No path to that product was calculated. This case's series take this value. Its route or site, before it relaxed: in place of an OH bonded to one Ti, with the molecule's proton passed on by an OH bonded to one Ti. In it Ti108 is bonded to O112, O96, N127, O97, O90 and N128; O118 is bonded to H129 and Ti104; N127 is bonded to H130, N128 and Ti108; H129 is bonded to O118.", "eV": {"r²SCAN+rVV10": -0.05, "HSE06-D3(BJ)": -0.04, "rev-vdW-DF2": -0.03, "RPBE": 0.3, "ωB97M-V": 0.04}, "agreement": "The slab's 4 methods with dispersion disagree on the sign, and span 0.09 eV. RPBE, without dispersion, has the opposite sign to r²SCAN+rVV10."}, {"quantity": "reaction energy before anything leaves", "definition": "The energy of the path's end less that of the reactants apart.", "eV": {"r²SCAN+rVV10": -0.4, "HSE06-D3(BJ)": -0.17, "rev-vdW-DF2": -0.16, "RPBE": 0.95, "ωB97M-V": -0.33}, "agreement": "The slab's 4 methods with dispersion agree on the sign, and span 0.24 eV, or 60% of r²SCAN+rVV10's value. RPBE, without dispersion, has the opposite sign to r²SCAN+rVV10.", "zero_point_term_to_add_eV": {"r²SCAN+rVV10": 0.1}}, {"quantity": "desorption energy of what leaves", "definition": "The energy of the products apart less that of the path's end. It includes the surface's relaxation afterwards, and no barrier to it was searched for.", "eV": {"r²SCAN+rVV10": 0.72, "HSE06-D3(BJ)": 0.51, "rev-vdW-DF2": 0.51, "RPBE": -0.27, "ωB97M-V": 0.66}, "agreement": "The slab's 4 methods with dispersion agree on the sign, and span 0.21 eV, or 29% of r²SCAN+rVV10's value. RPBE, without dispersion, has the opposite sign to r²SCAN+rVV10.", "zero_point_term_to_add_eV": {"r²SCAN+rVV10": -0.14}}], "rate_constants": {"about": "log₁₀ of rates in s⁻¹ over one saddle at one site, by harmonic transition-state theory. Each takes its method's energies, and r²SCAN+rVV10's quantum vibrations of the atoms that the zero-point terms cover, with those under 50 cm⁻¹ raised to that. The spread is that of the methods with dispersion. It isn't the whole error, since tunnelling, other paths, anharmonic motion and the other atoms' entropy are left out. None is given where a barrier is too low for the theory, or from a molecule that the method binds by under 3kT. They haven't been checked against measurements, and aren't rates of growth or etching.", "tables": [{"of": "From the gas over the saddle. It's for a free site and an ideal gas at 1 Torr, and holds while adsorbed molecules mostly desorb again. None is given where they would mostly fill the site. The products lie above this saddle, so the whole step can be far slower.", "rates": [{"celsius": 100, "log10_per_second": {"r²SCAN+rVV10": null, "HSE06-D3(BJ)": 1.6, "rev-vdW-DF2": 2.1, "RPBE": -12.5, "ωB97M-V": 2.8}}, {"celsius": 200, "log10_per_second": {"r²SCAN+rVV10": 4.0, "HSE06-D3(BJ)": 1.3, "rev-vdW-DF2": 1.7, "RPBE": -9.9, "ωB97M-V": 2.2}, "spread_in_decades": 2.7}, {"celsius": 300, "log10_per_second": {"r²SCAN+rVV10": 3.4, "HSE06-D3(BJ)": 1.1, "rev-vdW-DF2": 1.4, "RPBE": -8.1, "ωB97M-V": 1.9}, "spread_in_decades": 2.3}, {"celsius": 400, "log10_per_second": {"r²SCAN+rVV10": 2.9, "HSE06-D3(BJ)": 1.0, "rev-vdW-DF2": 1.3, "RPBE": -6.8, "ωB97M-V": 1.7}, "spread_in_decades": 1.9}]}, {"of": "From the path's start over the saddle. The molecule can desorb instead, so this doesn't rank gases by how readily they react. The products lie above this saddle, so the whole step can be far slower.", "rates": [{"celsius": 100, "log10_per_second": {"r²SCAN+rVV10": 4.0, "HSE06-D3(BJ)": 4.7, "rev-vdW-DF2": 4.5, "RPBE": null, "ωB97M-V": 3.1}, "spread_in_decades": 1.6}, {"celsius": 200, "log10_per_second": {"r²SCAN+rVV10": 5.9, "HSE06-D3(BJ)": 6.4, "rev-vdW-DF2": 6.3, "RPBE": null, "ωB97M-V": 5.2}, "spread_in_decades": 1.2}, {"celsius": 300, "log10_per_second": {"r²SCAN+rVV10": 7.1, "HSE06-D3(BJ)": 7.5, "rev-vdW-DF2": 7.4, "RPBE": null, "ωB97M-V": 6.5}, "spread_in_decades": 1.0}, {"celsius": 400, "log10_per_second": {"r²SCAN+rVV10": 8.0, "HSE06-D3(BJ)": 8.3, "rev-vdW-DF2": 8.2, "RPBE": null, "ωB97M-V": 7.5}, "spread_in_decades": 0.8}]}]}, "states": {"about": "All of these are r²SCAN+rVV10's, unless a key names another method. An atom's number is its place in the cell, and a bonded neighbour is any atom within about 1.3 times the sum of the covalent radii, which at a saddle can be a mere contact. Energies count from the surface before the step, with any arriving gas far away. An imaginary wavenumber is from DFT's curvature along a direction that the optimiser's model gave, so its size is a lower limit. Stiff vibrations are the harmonic ones above 1300 cm⁻¹, of the atoms around the reacting bonds alone. A slab's gap and edges are those of the whole thin slab at its k-points, surface states and underside included, so they aren't the material's own. Those points omit Γ, so they can overstate even the slab's gap, and serve only to compare states. Where a molecule has no bound empty level, its LUMO is a state of its box. The dipole is the whole cell's, and is positive where its positive end is on top.", "in_order": [{"state": "the surface before the step", "is": "a minimum", "lengths_Å": {"Ti106–O123": 1.85}, "stiff_vibrations_per_cm": [3818], "bonded_neighbours_Å": {"Ti106": "O109 1.76, O123 1.85, O99 1.94, O98 1.98, O89 2.00", "O123": "H126 0.96, Ti106 1.85"}, "bader_charges_e": {"Ti106": 2.32, "O123": -1.17}, "gap_eV": {"r²SCAN+rVV10": 3.1, "HSE06-D3(BJ)": 4.25}, "band_edges_from_the_vacuum_eV": {"r²SCAN+rVV10": {"highest_filled": -8.0, "lowest_empty": -4.9}, "HSE06-D3(BJ)": {"highest_filled": -8.79, "lowest_empty": -4.54}}, "dipole_e_Å": 0.01}, {"state": "the arriving gas", "is": "a molecule of N₂H₄", "lengths_Å": {"N127–H129": 1.02}, "stiff_vibrations_per_cm": [1304, 1337, 1673, 1687, 3441, 3454, 3547, 3553], "bonded_neighbours_Å": {"N127": "H130 1.01, H129 1.02, N128 1.43", "H129": "N127 1.02"}, "bader_charges_e": {"N127": -0.69, "H129": 0.33}, "homo_lumo_gap_eV": {"r²SCAN+rVV10": 5.77, "HSE06-D3(BJ)": 6.32}}, {"state": "the path's start", "is": "a minimum", "energy_eV": -1.12, "lengths_Å": {"H129–O123": 2.41, "Ti106–N127": 2.15, "N127–H129": 1.02, "Ti106–O123": 2.12}, "stiff_vibrations_per_cm": [1416, 1580, 1613, 3389, 3454, 3569, 3593, 3725], "bonded_neighbours_Å": {"Ti106": "O109 1.84, O99 1.99, O89 2.01, O98 2.01, O123 2.12, N127 2.15, N128 2.16", "O123": "H126 0.97, Ti106 2.12, Ti105 2.16", "N127": "H130 1.01, H129 1.02, N128 1.43, Ti106 2.15", "H129": "N127 1.02"}, "bader_charges_e": {"Ti106": 2.31, "O123": -1.24, "N127": -0.76, "H129": 0.48, "sum over the atoms from the gas": 0.3}, "gap_eV": {"r²SCAN+rVV10": 2.84, "HSE06-D3(BJ)": 4.04}, "dipole_e_Å": 0.8, "other_bonds_since_the_reactants": "Ti105–O123 and Ti106–N128 formed"}, {"state": "the saddle", "is": "a saddle", "energy_eV": -0.35, "lengths_Å": {"H129–O123": 1.15, "Ti106–N127": 2.03, "N127–H129": 1.35, "Ti106–O123": 2.37}, "angles_deg": {"N127–H129–O123": 144, "Ti106–O123–H129": 68, "H129–N127–Ti106": 79, "O123–Ti106–N127": 65}, "imaginary_wavenumber_per_cm": 700, "stiff_vibrations_per_cm": [1347, 1522, 1622, 1726, 3425, 3537, 3571, 3715], "bonded_neighbours_Å": {"Ti106": "O109 1.78, O98 2.00, O99 2.03, O89 2.05, O123 2.37, N127 2.03, N128 2.15", "O123": "H126 0.97, H129 1.15, Ti105 2.18, Ti106 2.37", "N127": "H130 1.01, H129 1.35, N128 1.41, Ti106 2.03", "H129": "O123 1.15, N127 1.35"}, "bader_charges_e": {"Ti106": 2.24, "O123": -1.24, "N127": -0.8, "H129": 0.6}, "gap_eV": {"r²SCAN+rVV10": 2.48, "HSE06-D3(BJ)": 3.57}, "dipole_e_Å": 0.6, "other_bonds_since_the_reactants": "Ti105–O123 and Ti106–N128 formed"}, {"state": "the path's end", "is": "a minimum", "energy_eV": -0.4, "lengths_Å": {"H129–O123": 1.0, "Ti106–N127": 2.01, "N127–H129": 1.79, "Ti106–O123": 2.34}, "stiff_vibrations_per_cm": [1386, 1531, 1622, 3161, 3420, 3502, 3550, 3600], "bonded_neighbours_Å": {"Ti106": "O109 1.80, O98 2.02, O99 2.04, O89 2.09, O123 2.34, N127 2.01, N128 2.11", "O123": "H126 0.97, H129 1.00, Ti105 2.28, Ti106 2.34", "N127": "H130 1.02, N128 1.41, Ti106 2.01", "H129": "O123 1.00"}, "bader_charges_e": {"Ti106": 2.22, "O123": -1.25, "N127": -0.76, "H129": 0.64}, "gap_eV": {"r²SCAN+rVV10": 2.01, "HSE06-D3(BJ)": 3.09}, "dipole_e_Å": 0.52, "other_bonds_since_the_reactants": "Ti105–O123 and Ti106–N128 formed"}, {"state": "the surface after the step", "is": "a minimum", "lengths_Å": {"Ti106–N127": 1.89}, "stiff_vibrations_per_cm": [1328, 1610, 3436, 3497, 3546], "bonded_neighbours_Å": {"Ti106": "O109 1.81, O99 2.01, O98 2.03, O89 2.07, N127 1.89, N128 2.13", "N127": "H130 1.02, N128 1.40, Ti106 1.89"}, "bader_charges_e": {"Ti106": 2.21, "N127": -0.75}, "gap_eV": {"r²SCAN+rVV10": 2.03, "HSE06-D3(BJ)": 3.11}, "band_edges_from_the_vacuum_eV": {"r²SCAN+rVV10": {"highest_filled": -6.32, "lowest_empty": -4.29}, "HSE06-D3(BJ)": {"highest_filled": -7.02, "lowest_empty": -3.91}}, "dipole_e_Å": 0.44, "other_bonds_since_the_reactants": "Ti106–N128 formed"}, {"state": "the leaving gas", "is": "a molecule of H₂O", "lengths_Å": {"H129–O123": 0.96}, "stiff_vibrations_per_cm": [1642, 3810, 3913], "bonded_neighbours_Å": {"O123": "H126 0.96, H129 0.96", "H129": "O123 0.96"}, "bader_charges_e": {"O123": -1.13, "H129": 0.57}, "homo_lumo_gap_eV": {"r²SCAN+rVV10": 7.22, "HSE06-D3(BJ)": 7.97}}]}, "structures": {"about": "Positions in Å of the reacting groups and the atoms that hold them, with the vacuum along +z. The slab is periodic in its plane, so two bonded atoms may be printed a cell apart. The minima and saddles are r²SCAN+rVV10's.", "the path's start": "O89 -0.02 1.76 13.54; O98 -1.95 1.68 15.04; O99 1.91 1.63 15.03; Ti105 0.03 5.90 15.58; Ti106 0.00 1.64 15.54; O109 -0.02 -0.13 16.05; O123 -0.01 3.75 15.36; H126 -0.08 3.75 14.40; N127 0.68 2.34 17.46; N128 -0.74 2.29 17.47; H129 0.99 3.31 17.51; H130 1.12 1.75 18.16; H131 -1.14 3.22 17.52; H132 -1.13 1.66 18.16", "the saddle": "O89 -0.01 1.73 13.57; O98 -1.94 1.71 15.08; O99 1.91 1.60 15.03; Ti105 -0.01 6.00 15.60; Ti106 -0.03 1.49 15.60; O109 -0.04 -0.22 16.12; O123 0.23 3.83 15.45; H126 0.80 3.74 14.68; N127 0.74 2.38 17.26; N128 -0.63 2.24 17.52; H129 0.75 3.41 16.39; H130 1.37 1.99 17.95; H131 -1.11 3.13 17.67; H132 -0.88 1.55 18.22", "the path's end": "O89 0.00 1.73 13.57; O98 -1.94 1.72 15.08; O99 1.93 1.60 15.04; Ti105 -0.02 6.05 15.57; Ti106 -0.01 1.48 15.64; O109 -0.05 -0.24 16.13; O123 0.21 3.80 15.35; H126 0.66 3.73 14.49; N127 0.78 2.28 17.29; N128 -0.61 2.24 17.51; H129 0.86 3.61 16.09; H130 1.28 1.65 17.91; H131 -1.01 3.17 17.62; H132 -0.95 1.59 18.21"}, "notes_on_the_results": {"doubts": ["One of the potential's lowest adsorbed complexes reacted as DFT relaxed it, by this step or another, so there may be a way with no barrier, or a deeper well before the saddle."]}, "run_times": ["search for the step's paths with the learned potential PET-MAD and D3(BJ) (132 atoms): 9,133 s on 16 vCPUs (AMD EPYC).", "first guesses at the step's saddles with the learned potential PET-MAD and D3(BJ) (132 atoms): 670 s on 16 vCPUs (AMD EPYC).", "searches for saddles and their ends with a learned potential, and not DFT, 3 runs (132 atoms): 33 to 728 s each on one shared H100.", "turning groups about their bonds, with no energies: 3 s on 4 vCPUs (AMD EPYC).", "relaxations with a learned potential, and not DFT, 2 runs (129 to 132 atoms): 48 to 50 s each on one shared H100.", "checks of the proposed structures with the learned potential PET-MAD and D3(BJ), 2 runs (132 atoms): 77 to 1,553 s each on 8 vCPUs (AMD EPYC).", "r²SCAN+rVV10 relaxation in our DFT code, with the learned potential PET-MAD choosing the steps, 12 runs (126 to 132 atoms): 74 to 1,137 s each on 16 vCPUs (AMD EPYC, Intel Xeon).", "r²SCAN+rVV10 single point in our DFT code, with a search for lower electronic states, 15 runs (126 to 132 atoms): 212 to 785 s each on 16 vCPUs (AMD EPYC, AMD EPYC 9755, Intel Xeon).", "r²SCAN+rVV10 relaxation of a molecule in our DFT code, with the learned potential PET-MAD choosing the steps, 2 runs (3 to 6 atoms): 19 to 22 s each on 8 vCPUs (AMD EPYC, Intel Xeon).", "r²SCAN+rVV10 single point of a molecule in our DFT code, with a search for lower electronic states, 2 runs (3 to 6 atoms): 15 to 19 s each on 8 vCPUs (AMD EPYC, AMD EPYC 9755).", "r²SCAN+rVV10 search for saddles and their ends in our DFT code, with the learned potential PET-MAD choosing the steps (132 atoms): 1,804 s on 16 vCPUs (AMD EPYC).", "search for the lowest product with the learned potential PET-MAD and D3(BJ) (132 atoms): 1,026 s on 16 vCPUs (AMD EPYC).", "rev-vdW-DF2 single point in our DFT code, with a search for lower electronic states, 2 runs (126 to 129 atoms): 97 to 171 s each on 16 vCPUs (AMD EPYC, Intel Xeon 6975P-C).", "RPBE single point in our DFT code, with a search for lower electronic states, 2 runs (126 to 129 atoms): 88 to 135 s each on 16 vCPUs (AMD EPYC).", "HSE06-D3(BJ) single point in our DFT code, with a search for lower electronic states (129 atoms): 2,317 s on 16 vCPUs (Intel Xeon).", "a run of our DFT code that needed more memory (129 atoms): 1,400 s on 16 vCPUs (Intel Xeon).", "ωB97M-V single point in our DFT code, with a search for lower electronic states (129 atoms): 2,035 s on 32 vCPUs (AMD EPYC).", "rev-vdW-DF2 single point of a molecule in our DFT code, with a search for lower electronic states, 2 runs (3 to 6 atoms): 17 to 18 s each on 8 vCPUs (AMD EPYC, AMD EPYC 9755).", "RPBE single point of a molecule in our DFT code, with a search for lower electronic states, 2 runs (3 to 6 atoms): 6 to 12 s each on 8 vCPUs (AMD EPYC, AMD EPYC 9755).", "HSE06-D3(BJ) single point of a molecule in our DFT code, with a search for lower electronic states, 2 runs (3 to 6 atoms): 15 to 21 s each on 8 vCPUs (AMD EPYC, AMD EPYC 9755).", "ωB97M-V single point of a molecule in our DFT code, with a search for lower electronic states, 2 runs (3 to 6 atoms): 52 to 62 s each on 8 vCPUs (AMD EPYC, AMD EPYC 9755).", "HSE06-D3(BJ) single point in our DFT code, with a search for lower electronic states (126 atoms): 38 s on one H200.", "ωB97M-V single point in our DFT code, with a search for lower electronic states (126 atoms): 80 s on one H200.", "rev-vdW-DF2 single points on 4 structures in our DFT code, with a search for lower electronic states (132 atoms): 490 s on 16 vCPUs (AMD EPYC).", "RPBE single points on 4 structures in our DFT code, with a search for lower electronic states (132 atoms): 580 s on 16 vCPUs (Intel Xeon).", "HSE06-D3(BJ) single points on 4 structures in our DFT code, with a search for lower electronic states (132 atoms): 132 s on one H100.", "ωB97M-V single points on 4 structures in our DFT code, with a search for lower electronic states (132 atoms): 403 s on one H100.", "r²SCAN+rVV10 force constants by finite differences in our DFT code, 5 runs (126 to 132 atoms): 864 to 4,571 s each on 16 vCPUs (AMD EPYC, Intel Xeon, Intel Xeon 6975P-C).", "r²SCAN+rVV10 force constants by finite differences in our DFT code, 2 runs (3 to 6 atoms): 85 to 100 s each on 8 vCPUs (AMD EPYC, Intel Xeon)."]}